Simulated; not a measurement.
{"title": "The residual resistivity of RuSi (CsCl type) with O between the sites, 6.1 for each 100 of all its sites", "composition, at.%": {"Si": 47.1, "Ru": 47.1, "O": 5.8}, "the perfect crystal": "RuSi (CsCl type), Pm-3m (221)", "series": ["The residual resistivity of RuSi (CsCl type) with O between the sites", "The residual resistivity of RuSi (CsCl type) with defects, about 6 for each 100 of all the crystal's sites", "The residual resistivity of conductors with O between the sites, about 6 for each 100 of all the crystal's sites"], "method": "The Kubo–Greenwood formula, summed by our own script on the levels and velocities of plane-wave PAW DFT in VASP 6.6.1, in r²SCAN, PBEsol and LDA, all on structures that PBEsol relaxed at 520 eV on 2×2×2 k-points. Each method has one self-consistent run on each cell, on 8 other inequivalent k-points, at 400 eV, with a Gaussian smearing of 0.1 eV and the PBE PAW datasets O, Si and Ru. The runs have no spin, and no moments were tried. A periodic cell conducts perfectly by itself, so each one's conductivity, as a mean over directions, was summed with an added scattering rate η of 0.1 to 0.5 eV (a Lorentzian's half width), and fitted to 1/(ρ + aη) + cη. The result is the cells' mean ρ, and the extrapolation is our own. The atoms are at rest, so it leaves out phonons, as well as grain boundaries, surfaces, spin–orbit coupling and localisation beyond the cell.", "structures found by": "Three supercells of different shapes each had 106 Si and 106 Ru sites. In each, 13 O atoms were put at random, but at least 2.45 Å apart, on images of one place. That place is the lowest that the learned potential PET-MAD found for a lone one, by relaxing it from 4 holes and points between neighbours. Each cell was shaken and relaxed on PET-MAD, and PBEsol then relaxed its atoms and its cell. The disorder is frozen in, and wasn't annealed. We didn't calculate whether the crystal would hold so much, or would hold it in this form, so a real film may instead have other defects, clusters or a second phase.", "our tests": "We compared about 680 of our results with about 3 defects for each 100 sites, in PBEsol, with the dilute limit by another method and program, which they needn't match exactly. In hosts with ample carriers, about 530 defects with no spin gave a median of 0.99 times that limit, with four fifths between 0.78 and 1.22 times, and all between 0.3 and 2.5. Another 70 weak scatterers, whose limit is under 5 µΩ·cm, gave 0.8 to 2.3 times, and 34 that were run with spin 0.2 to 1.9. In semimetals and other hosts with few carriers, 46 gave 0.1 to 3.3 times. That leaves out the cases that we call unresolved and ten whose guests lay in another place, and no larger amount was compared. The functionals share these errors, so their spread is no bound on them.", "lab check": "This method narrowly passed its lab check on crystals. r²SCAN (or PBEsol, for three with moments) was off by a factor of 1.32 on average, where our limit for passing is 1.35, against the measured residual resistivities of 21 crystals with 2 to 26% of vacancies or solutes. It gave 0.6 to 1.3 times the measured value, but 3.5 times for one nitride whose perfect crystal is unstable. It put in the right order all ten pairs that differ only in amount, and whose measured values differ by over 20%. None had interstitials or exchanged atoms, and none was of NiAl, TiN, Ru, Mo, Rh or Ir.", "results": {"r²SCAN": {"the residual resistivity, in µΩ·cm": 162, "the same from each cell alone, µΩ·cm": [143, 149, 193], "the same from η of 0.2 to 0.6 eV, µΩ·cm": 170, "the same for the perfect crystal, which should give zero, µΩ·cm": 2.0, "states at the Fermi level, per eV and atom": 0.2, "the perfect crystal's states there": 0.12}, "PBEsol": {"the residual resistivity, in µΩ·cm": 154, "the same from each cell alone, µΩ·cm": [143, 137, 180], "the same from η of 0.2 to 0.6 eV, µΩ·cm": 160, "the same for the perfect crystal, which should give zero, µΩ·cm": 1.7, "states at the Fermi level, per eV and atom": 0.22, "the perfect crystal's states there": 0.14}, "LDA": {"the residual resistivity, in µΩ·cm": 151, "the same from each cell alone, µΩ·cm": [143, 133, 177], "the same from η of 0.2 to 0.6 eV, µΩ·cm": 157, "the same for the perfect crystal, which should give zero, µΩ·cm": 1.7, "states at the Fermi level, per eV and atom": 0.22, "the perfect crystal's states there": 0.14}}, "the methods' range, as % of their mean": 7, "the resistivity over the number of defects for each 100 of all the sites, µΩ·cm": {"r²SCAN": 26, "PBEsol": 25, "LDA": 25}, "each element's rough share of the states at the Fermi level within the atoms' spheres, in r²SCAN, %": {"Si": 13, "Ru": 85, "O": 3}, "the relaxed cells, in PBEsol": {"density, g/cm³": 8.34, "the perfect crystal's density, g/cm³": 8.67, "swelling over the perfect crystal with as many sites, % by volume (unsure by 0.5 points or more)": 5.5, "a guest's mean number of host atoms within 1.25 times its distance from the second nearest": {"Si": 2.0, "Ru": 2.1}, "the largest principal strain of any cell against the perfect crystal, at equal volumes, % (unsure by up to 2 points)": 2.4, "rms move of the atoms from their sites, Å": 0.24, "shortest and typical distance from an atom of the first element to the nearest of the second, Å": {"O–O": [2.33, 2.89], "O–Ru": [2.0, 2.06], "O–Si": [1.62, 1.75], "Ru–Ru": [2.68, 2.86], "Ru–Si": [2.27, 2.42], "Si–Si": [2.52, 2.85]}}, "the first cell": {"vectors, Å": [[-0.052, -12.127, 6.108], [2.939, -5.87, -11.856], [14.545, 3.013, 2.887]], "atoms, Å": [["O", 5.91, -11.16, -7.11], ["O", 2.89, -10.03, 1.05], ["O", 2.91, -7.75, 2.32], ["O", 5.83, -7.92, -4.18], ["O", 9.91, -9.39, -7.14], ["O", 3.06, -12.62, -1.39], ["O", 11.49, -10.34, -5.22], ["O", 8.65, -14.08, -1.31], ["O", 14.4, -11.13, 1.71], ["O", 2.87, -10.28, -1.56], ["O", 13.35, -5.09, -5.93], ["O", 13.21, -3.94, 5.81], ["O", 2.73, -7.53, -6.83], ["Si", 4.48, -10.21, -7.55], ["Si", 4.32, -16.56, -4.24], ["Si", 4.34, -13.75, -4.25], ["Si", 4.4, -13.73, -1.26], ["Si", 4.47, -10.55, -4.46], ["Si", 4.55, -10.62, -1.22], ["Si", 4.35, -10.61, 1.87], ["Si", 4.35, -10.74, 4.75], ["Si", 4.36, -7.31, -7.65], ["Si", 4.23, -7.28, -4.61], ["Si", 4.53, -7.36, -1.63], ["Si", 4.36, -7.37, 1.34], ["Si", 4.4, -7.69, 4.7], ["Si", 4.3, -4.34, -7.43], ["Si", 4.35, -4.35, -4.46], ["Si", 4.37, -4.34, -1.52], ["Si", 4.45, -4.33, 1.33], ["Si", 7.34, -10.17, -7.51], ["Si", 4.33, -13.6, 1.78], ["Si", 4.42, -1.46, -1.47], ["Si", 4.44, -1.5, 1.46], ["Si", 7.23, -16.63, -4.28], ["Si", 7.29, -13.62, -4.12], ["Si", 7.06, -13.4, -1.15], ["Si", 7.1, -10.61, -4.34], ["Si", 7.28, -10.51, -1.24], ["Si", 7.2, -10.47, 1.67], ["Si", 7.25, -10.6, 4.59], ["Si", 7.33, -7.36, -7.47], ["Si", 7.46, -7.42, -4.3], ["Si", 7.16, -7.5, -1.37], ["Si", 7.23, -7.53, 1.61], ["Si", 7.15, -7.76, 4.59], ["Si", 10.03, -13.5, -4.24], ["Si", 7.33, -4.43, -7.36], ["Si", 7.21, -4.5, -4.4], ["Si", 7.31, -4.41, -1.41], ["Si", 7.33, -4.54, 1.56], ["Si", 7.17, -5.16, 4.59], ["Si", 7.3, -13.54, 1.69], ["Si", 7.33, -1.46, -1.47], ["Si", 7.35, -1.48, 1.46], ["Si", 10.28, -7.13, -7.49], ["Si", 7.35, 1.45, 1.41], ["Si", 10.24, -13.32, -1.34], ["Si", 10.01, -10.38, -4.2], ["Si", 10.15, -10.41, -1.32], ["Si", 10.13, -10.49, 1.66], ["Si", 10.17, -10.61, 4.59], ["Si", 10.12, -7.38, -4.33], ["Si", 10.14, -7.45, -1.36], ["Si", 10.17, -7.51, 1.55], ["Si", 10.12, -7.66, 4.54], ["Si", 13.08, -13.6, -4.36], ["Si", 10.12, -4.28, -7.44], ["Si", 10.1, -4.44, -4.27], ["Si", 10.19, -4.47, -1.4], ["Si", 10.17, -4.49, 1.52], ["Si", 10.19, -4.6, 4.32], ["Si", 10.11, -1.39, -4.46], ["Si", 10.16, -1.48, -1.47], ["Si", 10.21, -1.48, 1.47], ["Si", 13.18, -7.39, -7.45], ["Si", 10.22, 1.48, 1.43], ["Si", 13.02, -13.42, -1.41], ["Si", 13.07, -10.55, -4.4], ["Si", 12.99, -10.39, -1.47], ["Si", 12.82, -10.46, 1.62], ["Si", 13.13, -10.61, 4.51], ["Si", 13.1, -7.48, -4.4], ["Si", 13.12, -7.44, -1.47], ["Si", 13.1, -7.5, 1.52], ["Si", 13.04, -7.54, 4.56], ["Si", 13.02, -7.66, 7.43], ["Si", 13.05, -4.19, -7.46], ["Si", 12.92, -4.32, -4.39], ["Si", 13.11, -4.49, -1.53], ["Si", 13.13, -4.49, 1.42], ["Si", 13.05, -4.61, 4.22], ["Si", 15.97, -10.65, -4.43], ["Si", 13.05, -1.44, -4.48], ["Si", 13.03, -1.53, -1.44], ["Si", 13.09, -1.48, 1.45], ["Si", 13.29, -1.56, 4.29], ["Si", 13.09, 1.48, 1.43], ["Si", 15.98, -4.41, -7.39], ["Si", 15.91, -13.45, -1.46], ["Si", 16.0, -10.48, -1.62], ["Si", 16.01, -10.4, 1.56], ["Si", 1.23, -13.71, 1.65], ["Si", 16.09, -7.64, -4.4], ["Si", 16.05, -7.49, -1.56], ["Si", 15.7, -7.47, 1.5], ["Si", 1.43, -10.7, 1.86], ["Si", 1.39, -10.75, 4.75], ["Si", 15.72, -4.41, -4.78], ["Si", 15.96, -4.44, -1.59], ["Si", 1.45, -7.32, -1.61], ["Si", 1.5, -7.37, 1.3], ["Si", 4.31, -13.6, -7.25], ["Si", 15.98, -1.34, -4.54], ["Si", 1.49, -4.47, -4.34], ["Si", 1.48, -4.43, -1.51], ["Si", 1.57, -4.37, 1.33], ["Si", 1.43, -1.5, -1.49], ["Si", 4.39, -7.34, -10.4], ["Ru", 0.42, -5.87, 2.87], ["Ru", 14.51, 2.95, 2.87], ["Ru", 2.86, -15.13, -5.79], ["Ru", 2.78, -15.04, -2.84], ["Ru", 2.89, -12.2, -6.08], ["Ru", 2.96, -12.07, -3.35], ["Ru", 2.81, -12.27, 0.63], ["Ru", 2.88, -12.14, 3.37], ["Ru", 3.1, -8.87, -9.1], ["Ru", 3.0, -9.38, -5.91], ["Ru", 2.97, -8.72, -3.14], ["Ru", 2.95, -8.55, -0.33], ["Ru", 2.9, -9.29, 3.59], ["Ru", 2.92, -5.77, -8.98], ["Ru", 2.84, -5.65, -5.93], ["Ru", 2.94, -5.85, -3.04], ["Ru", 2.97, -5.79, -0.16], ["Ru", 3.08, -5.64, 2.63], ["Ru", 2.82, -2.89, -5.93], ["Ru", 2.91, -2.93, -2.99], ["Ru", 2.94, -2.91, -0.1], ["Ru", 2.92, -0.08, 0.1], ["Ru", 5.8, -15.2, -5.53], ["Ru", 5.8, -15.11, -2.65], ["Ru", 5.81, -12.4, -5.53], ["Ru", 5.77, -12.2, -2.68], ["Ru", 5.68, -11.99, 0.32], ["Ru", 5.83, -12.05, 3.21], ["Ru", 5.96, -8.75, -9.04], ["Ru", 5.72, -8.53, -6.22], ["Ru", 5.8, -9.35, -2.68], ["Ru", 5.78, -8.97, 0.19], ["Ru", 5.78, -9.11, 3.11], ["Ru", 5.78, -9.21, 6.02], ["Ru", 5.86, -5.85, -8.88], ["Ru", 5.7, -5.67, -5.99], ["Ru", 5.82, -5.66, -2.85], ["Ru", 5.88, -5.94, 0.05], ["Ru", 5.78, -6.13, 3.02], ["Ru", 5.86, -2.8, -5.84], ["Ru", 5.85, -2.81, -2.96], ["Ru", 5.86, -2.95, -0.07], ["Ru", 5.93, -2.98, 2.76], ["Ru", 5.87, -0.02, 0.03], ["Ru", 8.7, -15.26, -3.06], ["Ru", 8.66, -12.08, -5.69], ["Ru", 8.69, -11.75, -2.79], ["Ru", 8.64, -11.79, 0.26], ["Ru", 8.71, -12.06, 3.17], ["Ru", 8.49, -9.11, -5.57], ["Ru", 8.67, -8.84, -2.71], ["Ru", 8.72, -8.9, 0.19], ["Ru", 8.72, -9.06, 3.11], ["Ru", 8.71, -9.28, 6.06], ["Ru", 8.77, -5.96, -8.89], ["Ru", 8.59, -6.07, -5.87], ["Ru", 8.71, -5.92, -2.86], ["Ru", 8.76, -5.95, 0.09], ["Ru", 8.74, -6.03, 3.04], ["Ru", 8.69, -3.13, -5.62], ["Ru", 8.74, -2.95, -2.83], ["Ru", 8.76, -3.0, 0.04], ["Ru", 8.84, -2.85, 2.91], ["Ru", 8.76, -0.05, 0.02], ["Ru", 11.55, -14.91, -2.83], ["Ru", 11.54, -12.37, -5.86], ["Ru", 11.59, -11.97, -2.84], ["Ru", 11.58, -11.89, 0.13], ["Ru", 11.6, -12.06, 3.12], ["Ru", 11.56, -8.38, -5.95], ["Ru", 11.58, -8.86, -2.76], ["Ru", 11.66, -8.95, 0.15], ["Ru", 11.64, -9.04, 3.1], ["Ru", 11.61, -9.2, 6.03], ["Ru", 11.71, -5.73, -8.87], ["Ru", 11.31, -5.63, -5.9], ["Ru", 11.64, -5.87, -2.97], ["Ru", 11.68, -5.99, 0.01], ["Ru", 11.63, -6.08, 2.95], ["Ru", 11.48, -6.25, 5.92], ["Ru", 11.55, -2.7, -5.95], ["Ru", 11.61, -2.89, -2.95], ["Ru", 11.66, -3.0, 0.01], ["Ru", 11.7, -3.06, 2.96], ["Ru", 11.64, -0.03, -0.02], ["Ru", 11.66, -0.05, 2.97], ["Ru", 14.49, -15.05, -2.86], ["Ru", 14.49, -12.07, -3.07], ["Ru", 14.48, -11.82, -0.31], ["Ru", 14.49, -0.3, -2.8], ["Ru", 14.17, -9.09, -5.96], ["Ru", 14.46, -9.08, -3.05], ["Ru", 14.67, -8.88, -0.12], ["Ru", 14.57, -8.73, 3.14], ["Ru", 14.49, -9.21, 6.06], ["Ru", 14.93, -6.36, -5.96], ["Ru", 14.59, -6.12, -3.01], ["Ru", 14.59, -5.94, -0.06], ["Ru", 14.59, -5.81, 2.9], ["Ru", 14.58, -6.32, 6.04], ["Ru", 14.57, -2.55, -6.04], ["Ru", 14.53, -3.15, -3.08], ["Ru", 14.54, -2.99, -0.1], ["Ru", 14.58, -2.92, 2.83], ["Ru", 14.53, -0.04, -0.01], ["Ru", 14.55, 0.02, 2.83]]}, "run_times": ["relaxations with the learned potential PET-MAD, and not DFT, 5 runs (55 to 225 atoms): 35 to 141 s each on 4 vCPUs (AMD EPYC, Intel Xeon).", "PBEsol relaxation, in VASP, 10 runs (212 to 225 atoms): 595 to 8,983 s each on 32 vCPUs (AMD EPYC).", "r²SCAN single point with optical matrix elements, in VASP, 6 runs (212 to 225 atoms): 1,211 to 3,223 s each on 32 vCPUs (AMD EPYC, Intel Xeon).", "PBEsol single point with optical matrix elements, in VASP, 6 runs (212 to 225 atoms): 935 to 2,765 s each on 32 vCPUs (AMD EPYC).", "LDA single point with optical matrix elements, in VASP, 6 runs (212 to 225 atoms): 882 to 2,673 s each on 32 vCPUs (AMD EPYC)."]}